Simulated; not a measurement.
{"formula": "SrYBS4", "space_group": "P2_1/m", "property": "band gap", "method": {"name": "HSE06, without phonons or spin–orbit coupling, but for the values that name the coupling", "program": "dft", "known_error": "In our tests on 150 semiconductors to which it gave 1 to 4 eV, HSE06 missed the measured gap by 0.3 eV on average, and was up to about 1 eV too narrow in ionic ones."}, "notes": ["HSE06's band edges were sought on its k-mesh, at points where the ground state's bands lie at or near their edges, and where its own levels pointed to a narrower gap. So a place that symmetry doesn't fix is usually taken from those bands, and is only rough.", "Coordinates of k are in the reciprocal axes of the conventional cell."], "values": {"band_gap_eV": 2.63, "gap_type": "indirect", "valence_top_at": "Γ", "conduction_bottom_at": "zone-boundary point k = (0.5, 0, 0)", "least_direct_gap_eV": 2.94, "least_direct_gap_at": "near k = (0.35, 0, −0.04)", "band_gap_with_spin_orbit_eV": 2.63}, "structure": {"cell": {"a": 6.157, "b": 6.293, "c": 7.953, "beta": 107.5}, "sites": [["Sr", "2e", 0.2203, 0.25, 0.4291], ["Y", "2e", 0.2706, 0.25, 0.9469], ["B", "2e", 0.717, 0.25, 0.8108], ["S", "2e", 0.8934, 0.25, 0.0597], ["S", "2e", 0.9059, 0.25, 0.6511], ["S", "4f", 0.4839, 0.5089, 0.2354]], "relaxed_in": "r²SCAN", "starting_structure": "a calculated one from the Alexandria database"}, "ground_state": {"method": "r²SCAN", "program": "dft", "energy_above_hull_meV_per_atom": 35, "band_gap_eV": 2.1, "magnetic_order": "none"}, "notes_on_the_results": {"notes": ["Spin–orbit coupling doesn't change the gap in r²SCAN on this structure, and so is taken not to change HSE06's."]}, "run_times": {"this_property": ["HSE06 single point with band energies (14 atoms, 30 k-points, bands at 2 k-points): 61 s on 16 vCPUs (AMD EPYC).", "r²SCAN+SOC single point with band energies (14 atoms, 30 k-points, with a search for the band edges): 2.3 min on 16 vCPUs (AMD EPYC).", "Together these used 54 vCPU-minutes.", "Of these, the runs added for a study of the band edges with spin–orbit coupling used 37 vCPU-minutes."]}}